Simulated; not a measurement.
{"formula": "Na2SrMnCl6", "space_group": "R3", "property": "refractive index and optical absorption", "method": {"name": "r²SCAN+U+rVV10 by independent particles, moved to HSE06's gap, without excitons, local fields, phonons or spin–orbit coupling", "program": "dft", "known_error": "We have no test on magnets, and in our tests on 54 other crystals with direct gaps over 1.2 eV, it missed the refractive index measured below the gap by 3% on average."}, "notes": ["In a magnet one shift for all transitions is crude, and those within an ion's own shell, which colour many such crystals, are missing.", "The onsets share the error of HSE06's gap. We have no test on such salts of divalent manganese, and in our tests on ten ionic halides without moments, to which it gave 4 to 6 eV, HSE06 was 1.1 to 2.6 eV narrower than the measured band gap.", "The remaining notes are on the crystal's structure and ground state.", "In our tests on five chlorides and bromides, the gap in r²SCAN with a U was up to 1.5 eV too narrow.", "r²SCAN+U+rVV10 can choose the wrong magnetic order, or give one to a crystal that really has none."], "caution": "The crystal's structure or ground state is in some doubt; see the notes after the results.", "values": {"refractive_index_at_long_wavelengths": 1.67, "electronic_permittivity": 2.78, "refractive_index_at_589_nm": 1.69, "birefringence_at_long_wavelengths": 0.005, "birefringence_at_589_nm": 0.005, "abbe_number": 44, "onset_of_direct_absorption_at_1_per_μm_eV": 6.54, "onset_above_band_gap_eV": 0.84, "onset_of_direct_absorption_at_10_per_μm_eV": 6.67, "direct_absorption_at_589_nm_per_μm": 0, "efficiency_of_an_ideal_solar_cell_0.5_μm_thick_by_direct_absorption_percent": 0.0}, "structure": {"cell": {"a": 6.886, "c": 18.507}, "sites": [["Na", "3a", 0, 0, 0], ["Na", "3a", 0, 0, 0.4933], ["Sr", "3a", 0, 0, 0.1989], ["Mn", "3a", 0, 0, 0.6928], ["Cl", "9b", 0.0047, 0.3638, 0.4298], ["Cl", "9b", 0.0401, 0.6588, 0.2704]], "relaxed_in": "r²SCAN+U+rVV10 (U = 1.7 eV on Mn)", "starting_structure": "a calculated one from the Alexandria database"}, "ground_state": {"method": "r²SCAN+U+rVV10", "program": "dft", "energy_above_hull_meV_per_atom": 46, "magnetic_order": "ferromagnetic", "kind_of_order_is_decided_in_this_method": false}, "notes_on_the_results": {"notes": ["Every transition is moved up by 0.76 eV, which makes the least direct gap 5.82 eV, as in HSE06. The band gap in HSE06 is 5.71 eV, and without phonons nothing is absorbed between the two.", "The transition across r²SCAN+U+rVV10's least direct gap, at Γ, is weak: its Kane energy 2|p|²/m is 0.12 eV, as a mean over polarisations (0.18 across c and 0.00 along c). That is summed over the 2 transitions within about 0.03 eV of the lowest. The first transition at that point whose mean Kane energy is 1 eV or more lies 0.70 eV higher.", "Direct absorption that is under 1 per μm, but can still matter in a thick piece, begins at the least direct gap of 5.82 eV.", "The polarisations' onsets lie close together: their spread, from where one reaches 1 per μm to where all do, is 0.03 eV.", "Up to 13 eV, the mean ε₂, smoothed by 0.1 eV, has peaks of 2.4 at 7.5 eV, 3.8 at 8.9 eV and 3.5 at 10.9 eV.", "The remaining notes are on the crystal's structure and ground state.", "The magnetic order is undecided, since the lowest states are too close to rank with confidence.", "The gap depends on the order: in r²SCAN+U+rVV10 and on the same k-points, another state, with opposed spins and no net moment, has a gap that is 0.12 eV wider."]}, "run_times": {"this_property": ["HSE06 single point with band energies (10 atoms, 25 k-points, bands at 5 k-points, spin-polarised): 47 s on 16 vCPUs (Intel Xeon).", "r²SCAN+U+rVV10 single point with independent-particle optics (10 atoms, 196 k-points, 102 bands, k·p interpolation between the k-points, spin-polarised): 50 s on 16 vCPUs (Intel Xeon).", "r²SCAN+U+rVV10 single point with independent-particle optics (10 atoms, 196 k-points, 1 k-point for the optics, 37 empty bands, spin-polarised): 33 s on 16 vCPUs (Intel Xeon).", "Together these used 35 vCPU-minutes."]}}